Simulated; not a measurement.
{"formula": "ScZr5Zn4", "space_group": "P4/mmm", "property": "electric field gradients and quadrupole couplings", "method": {"name": "r²SCAN", "program": "dft", "known_error": "In our tests on 74 crystals, none a known magnet or with a U, 83 quadrupole couplings lay typically 10% from the measured ones, but small ones can be far off, and in four salts with nearly degenerate d orbitals Fe's Mössbauer splittings were mostly 1.6 to 3 times too large."}, "notes": ["The gradients are for atoms at rest. Vzz is the tensor's principal value of largest size. A coupling is the size of eQVzz/h, for the isotope's tabulated quadrupole moment Q (Stone, IAEA, INDC(NDS)-0833, 2021). A site's number counts its element's sites in the structure's order.", "The gradients are those of the magnetic state, whose order, uneven filling of the orbitals or slight distortion can give a site a gradient or an asymmetry that the structure's symmetry forbids. Where it makes a site's atoms differ, the largest is given. An NQR line leaves out the hyperfine field of that order, which would split it."], "caution": "The crystal's structure or ground state is in some doubt; see the notes after the results.", "structure": {"cell": {"a": 3.305, "c": 17.874}, "sites": [["Sc", "1a", 0, 0, 0], ["Zr", "1d", 0.5, 0.5, 0.5], ["Zr", "2h", 0.5, 0.5, 0.1229], ["Zr", "2h", 0.5, 0.5, 0.3127], ["Zn", "2g", 0, 0, 0.2183], ["Zn", "2g", 0, 0, 0.4065]], "relaxed_in": "r²SCAN", "starting_structure": "a calculated one from the Alexandria database"}, "values": {"sites": {"Sc": {"Vzz_1e21_V_per_m2": -0.09, "asymmetry": 0.0, "Vzz_axis": "along c", "isotope": "45Sc", "quadrupole_coupling_size_MHz": 0.462, "highest_NQR_line_MHz": 0.099}, "Zr1": {"Vzz_1e21_V_per_m2": -0.23, "asymmetry": 0.0, "isotope": "91Zr", "quadrupole_coupling_size_MHz": 0.967, "highest_NQR_line_MHz": 0.29}, "Zr2": {"Vzz_1e21_V_per_m2": 0.64, "asymmetry": 0.0, "isotope": "91Zr", "quadrupole_coupling_size_MHz": 2.71, "highest_NQR_line_MHz": 0.813}, "Zr3": {"Vzz_1e21_V_per_m2": -0.47, "asymmetry": 0.0, "isotope": "91Zr", "quadrupole_coupling_size_MHz": 2.02, "highest_NQR_line_MHz": 0.606}, "Zn1": {"Vzz_1e21_V_per_m2": -0.65, "asymmetry": 0.0, "isotope": "67Zn", "quadrupole_coupling_size_MHz": 1.92, "highest_NQR_line_MHz": 0.575}, "Zn2": {"Vzz_1e21_V_per_m2": -0.15, "asymmetry": 0.0, "isotope": "67Zn", "quadrupole_coupling_size_MHz": 0.433, "highest_NQR_line_MHz": 0.13}}}, "ground_state": {"method": "r²SCAN", "program": "dft", "energy_above_hull_meV_per_atom": 47, "magnetic_order": "ferromagnetic", "kind_of_order_is_decided_in_this_method": false}, "notes_on_the_results": {"notes": ["At Zr1, Zr2, Zr3, Zn1 and Zn2, a coarser mesh of k-points may change the gradient by up to a quarter, or by 0.04 × 10²¹ V/m² where it is small.", "The remaining notes are on the crystal's structure and ground state.", "The magnetic order is undecided, since the lowest states are too close to rank with confidence. DFT often gives a metal weak moments that the real one lacks, so this one's may not be real."]}, "run_times": {"this_property": ["r²SCAN single point with electric field gradients, 2 runs (10 atoms, spin-polarised): 44 s (968 k-points) and 69 s (1,944 k-points) on 16 vCPUs (AMD EPYC)."]}}